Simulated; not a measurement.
{"subject": "Diffusion of one N adatom on W(110)", "series": ["Adatoms on W(110), in which the adatom changes", "N adatoms on metals' bcc (110) faces, in which the substrate's metal changes"], "substrate": "The cell has W₆₄ and one adatom, in 10.95 × 10.95 Å at 109°, and is 22.2 Å high. It was cut from the bcc crystal (a = 3.162 Å in r²SCAN+rVV10), with close-packed rows along x, and its lowest 32 atoms are held. The clean slab was relaxed in each semilocal method, also from one random shake, which found nothing lower by over 0.02 eV. No other reconstruction was tried, whatever the real face does.", "method": {"r²SCAN+rVV10": "Plane-wave PAW in the DFT code, with a cutoff of 510 eV (the middle of a smooth one), 3 × 3 k-points centred on Γ, Gaussian smearing of 0.15 eV extrapolated to zero, and a dipole correction. Sites and saddles were run without spin, unless a test of each found a lower magnetic state. Each site and saddle is converged to 0.03 eV/Å on DFT's own forces, and each saddle's DFT curvature along its path is negative or nearly zero, unless a doubt says otherwise. Forces had an SCF tolerance of 1e-6 eV an atom, which is looser than the default. Each energy had the default, and the program's search for lower electronic states.", "PBEsol": "Converged in the same way at its own lattice constant (-0.2%), with a cutoff of 510 eV. Its points began at r²SCAN+rVV10's, and it had no search of its own for other sites or paths.", "RPBE": "Converged in the same way at its own lattice constant (+1.1%), with a cutoff of 510 eV. Its points began at r²SCAN+rVV10's, and it had no search of its own for other sites or paths.", "search": "The learned potential PET-MAD-S v1.6.0 and then PET-OMAD-S v1.0.0, corrected to this case's 9 r²SCAN+rVV10 points, proposed the structures. From 6 unlike places it found 1 site and traced 2 paths between sites. Exchange with the surface's atoms isn't covered. Every energy here is DFT's, but which sites a saddle joins, and the stability of each point in other directions, rest on that corrected potential.", "left_out": "The energies have no zero-point or thermal part, and no spin–orbit coupling. The cell is neutral, and the surface has no defects but those named."}, "known_errors": ["Against 87 measured barriers on flat faces, mostly of metals, r²SCAN+rVV10's median error is 26% (0.08 eV), more often too high than too low, which misses our mark of 20%. Between cases that share an adatom or a substrate and differ by over 0.1 eV, it has the right order in 169 of 186 pairs, with a mean error of 47% of the mean difference. The measurements have errors too, and those of different laboratories sometimes differ severalfold. On the 67 that all three have, the median errors are 25% in r²SCAN+rVV10, 26% in PBEsol and 19% in RPBE.", "Against 26 measured adsorption energies of metal atoms, nearly all on metals, r²SCAN+rVV10's median error is 26% (0.53 eV; always guessing the measured median gives 15%), and it binds too strongly in 21. That misses our mark of 10%.", "A harder search from other starts, begun on another potential, was made for 24 random cases of this sort. It changed none of 31 barriers by over 0.03 eV, and 2 more had a value in only one of the searches. Rearranged structures are only met by chance, and it met one over 0.1 eV below the usual search's lowest in 1 of those cases. In one its lowest site was 1.6 eV (20%) higher.", "In 15 random cases on flat metals, two more layers with a finer k-mesh and more vacuum changed barriers by a mean of 0.01 eV (2% of their mean size) and at most 0.03 eV, and adsorption energies by a mean of 0.04 eV (1% or less of their mean size) and at most 0.14 eV. In 1 case the larger cell gave no barrier. In one more the two cells' lowest sites were unlike structures, 2.8 eV apart.", "In 11 random cases on flat metals, a wider cell changed barriers by a mean of 0.01 eV (3% of their mean size) and at most 0.07 eV, and adsorption energies by a mean of 0.04 eV (1% of their mean size) and at most 0.11 eV. In one more the two cells' lowest sites were unlike structures, 1.1 eV apart."], "meanings": "An adsorption energy is from the clean slab and the free atom, and is negative where the atom binds. A barrier for hopping is the highest saddle on the lowest route that was found from the adatom's lowest site to a copy of it, less that site's energy. A structure counts as rearranged, and not as a site, if an atom of the slab has left its place, or if the adatom lies over 2 Å below where it would touch the slab from above (by covalent radii).", "energies_eV": {"barrier for hopping, in the easiest direction": {"r²SCAN+rVV10": 0.766, "PBEsol": 0.714, "RPBE": 0.586}, "adsorption energy": {"r²SCAN+rVV10": -6.976, "PBEsol": -7.491, "RPBE": -6.637}}, "agreement_between_methods": ["The barrier for hopping spans 0.180 eV among these 3 methods, or 26% of their mean size.", "The adsorption energy spans 0.854 eV among these 3 methods, or 12% of their mean size.", "They agree on the sign of each energy that more than one of them gives."], "rates_per_second": {"about": "At 25, 100, 250 and 400 °C, for crossing one copy of that saddle from the site that its barrier counts from, by transition-state theory with no tunnelling or recrossing. Every method takes r²SCAN+rVV10's prefactors, which treat the adatom alone, on a held slab, as a quantum harmonic oscillator. The prefactors haven't been checked against measurements, and an error of 0.1 eV in a barrier changes a rate 49-fold at 25 °C and 5.6-fold at 400 °C.", "hopping, in the easiest direction": {"prefactor": "2.1e12, 2.2e12, 2.2e12, 2.3e12 (from vibrations of 2.6, 17.2 and 17.3 THz at the site, and 17.5 and 19.5 THz across the saddle)", "r²SCAN+rVV10": "2.4e-1, 9.8e1, 9.3e4, 4.2e6", "PBEsol": "1.8e0, 4.9e2, 3.0e5, 1.0e7", "RPBE": "2.6e2, 2.6e4, 5.1e6, 9.2e7", "fastest_over_slowest": "1.1e3, 2.7e2, 54, 22"}}, "routes_in_r²SCAN+rVV10": {"barrier for hopping, in the easiest direction": "Routes of this height span the whole plane. On the corrected potential one of them has 1 move, of 2.7 Å, and advances by (-2.7, 0.0) Å."}, "sites_and_saddles_in_r²SCAN+rVV10": {"lowest site": {"place": "a long bridge (the lattice's own site)", "nearest_neighbours_A": "2 W at 1.95", "height_over_the_clean_slab's_outermost_atom_A": 1.13, "most_displaced_atom_of_the_slab": "W, by 0.05 Å", "adatom's_Bader_charge_e": -1.35, "adatom's_Hirshfeld_moment_muB": 0.0, "change_in_the_work_function_eV": 0.03, "atoms_around_the_adatom_A": "N 0.00 0.00 0.00; W -0.94 -1.31 -1.09; W 0.93 1.32 -1.09; W 1.82 -1.29 -1.08; W -1.83 1.29 -1.08; W -0.01 0.00 -3.31; W 0.00 -3.88 -1.14; W 3.66 1.30 -1.14; W -0.01 3.89 -1.14; W -3.67 -1.29 -1.14"}, "saddle of the hop": {"energy_over_the_lowest_site_eV": 0.766, "place": "a short bridge", "nearest_neighbours_A": "2 W at 1.90", "height_over_the_clean_slab's_outermost_atom_A": 1.3, "most_displaced_atom_of_the_slab": "W, by 0.10 Å", "adatom's_Bader_charge_e": -1.24, "adatom's_Hirshfeld_moment_muB": 0.0, "change_in_the_work_function_eV": 0.07, "adatom's_rough_share_of_the_motion_along_the_path": 0.96, "atoms_around_the_adatom_A": "N 0.00 0.00 0.00; W -0.50 1.35 -1.24; W 0.50 -1.35 -1.23; W 2.31 1.28 -1.30; W -2.31 -1.29 -1.30; W 1.36 0.01 -3.45; W -1.36 -0.01 -3.45; W 3.22 -1.31 -1.31; W -3.22 1.31 -1.31"}}, "clean_surface": {"work_function_eV": {"r²SCAN+rVV10": 4.98, "PBEsol": 4.91, "RPBE": 4.67}, "top_layer's_d_band_centre_from_the_Fermi_level_eV": {"r²SCAN+rVV10": {"W": 0.0}}}, "free_atom": {"moment_muB": {"r²SCAN+rVV10": 3.0, "PBEsol": 3.0, "RPBE": 3.0}}, "run_times": ["r²SCAN+rVV10 relaxation of a bulk metal in the DFT code (1 atoms): 9 s on 8 vCPUs (AMD EPYC).", "r²SCAN+rVV10 relaxation of a clean slab (64 atoms): 432 s on 16 vCPUs (AMD EPYC).", "search for sites and paths on the learned potential PET-MAD-S v1.6.0 (65 atoms): 87 s on 8 vCPUs (Intel Xeon).", "r²SCAN+rVV10 single points that steer the search in the DFT code (65 atoms): 116 s on 16 vCPUs (AMD EPYC).", "search for sites and paths on the learned potential PET-OMAD-S v1.0.0, corrected to the DFT points so far, 2 runs (65 atoms): 127 to 130 s each on 8 vCPUs (AMD EPYC, Intel Xeon).", "r²SCAN+rVV10 points that settle a minimum, and its search for lower states, in the DFT code (65 atoms): 1,371 s on 16 vCPUs (Intel Xeon).", "r²SCAN+rVV10 points that settle a saddle, and its search for lower states, in the DFT code (65 atoms): 922 s on 16 vCPUs (Intel Xeon).", "r²SCAN+rVV10 single point of a clean slab, with the search for lower states, in the DFT code (64 atoms): 444 s on 16 vCPUs (AMD EPYC).", "r²SCAN+rVV10 states of a free atom in the DFT code (1 atoms): 41 s on 8 vCPUs (AMD EPYC).", "r²SCAN+rVV10 single points for the adatom's vibrations in the DFT code, 2 runs (65 atoms): 405 to 440 s each on 16 vCPUs (Intel Xeon 6975P-C).", "PBEsol relaxation of a bulk metal in the DFT code (1 atoms): 8 s on 8 vCPUs (AMD EPYC).", "PBEsol relaxation of a clean slab, 2 runs (64 atoms): 22 to 196 s each on 16 vCPUs (AMD EPYC).", "PBEsol single point of a clean slab, with the search for lower states, in the DFT code (64 atoms): 266 s on 16 vCPUs (AMD EPYC).", "PBEsol states of a free atom in the DFT code (1 atoms): 15 s on 8 vCPUs (AMD EPYC).", "PBEsol points that settle a minimum, and its search for lower states, in the DFT code (65 atoms): 562 s on 16 vCPUs (Intel Xeon Platinum 8488C).", "PBEsol points that settle a saddle, and its search for lower states, in the DFT code (65 atoms): 704 s on 16 vCPUs (Intel Xeon).", "RPBE relaxation of a bulk metal in the DFT code (1 atoms): 7 s on 8 vCPUs (AMD EPYC).", "RPBE relaxation of a clean slab, 2 runs (64 atoms): 18 to 209 s each on 16 vCPUs (AMD EPYC).", "RPBE single point of a clean slab, with the search for lower states, in the DFT code (64 atoms): 380 s on 16 vCPUs (AMD EPYC).", "RPBE states of a free atom in the DFT code (1 atoms): 16 s on 8 vCPUs (AMD EPYC).", "RPBE points that settle a minimum, and its search for lower states, in the DFT code (65 atoms): 1,151 s on 16 vCPUs (Intel Xeon).", "RPBE points that settle a saddle, and its search for lower states, in the DFT code (65 atoms): 489 s on 16 vCPUs (Intel Xeon)."]}